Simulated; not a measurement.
{"material": "amorphous Hf₀.₈Ti₀.₂O₁.₄₅N₀.₃₆ on 3C-SiC", "family": "amorphous insulators on silicon, germanium and other cubic channels", "design": {"channel": "3C-SiC", "host": "Hf", "guest": "Ti", "share": 0.2, "nitrogen": 0.2}, "what": "one periodic stack of amorphous Hf₀.₈Ti₀.₂O₁.₄₅N₀.₃₆ and 3C-SiC(001), with two interfaces", "formula": "Hf24Ti6C60N14O59Si70", "method": "A stack is periodic, with two abrupt interfaces on 3C-SiC(001), and has no native oxide, interlayer, hydrogen or fixed charge. Both of the channel's faces end in Si. The insulator has just enough extra anions to take the electrons of the faces' cut bonds. The insulator was melted and quenched between the faces by the learned potential PET-MAD, with every mass set to 25 u, under restraints that keep the channel whole, its back bonds free of anions, the anions apart and the film unpolarised. Then r²SCAN relaxed it for up to about eight steps at one k-point, with the channel's inner planes held, and lined up the two sides by the potentials at their atoms. The insulator's edges are medians over 6 cells of the glass alone, which PET-MAD quenched and r²SCAN relaxed. They are from PBE0 with 1/ε∞ of exact exchange, in one snapshot of PET-MAD's zero-point and 300 K vibrations. The channel's edges are HSE06's at r²SCAN's lattice, with the valence edge raised as spin–orbit coupling raises r²SCAN's. The code is our DFT code, but for the channel's lattice and spin–orbit shift and the glass's ε∞, which are VASP's.", "check_against_measurements": {"summary": "This method failed its check, against internal photoemission from one group on 12 channels and photoemission from seven groups on silicon. Between channels, a change in the insulator's conduction edge over the channel's valence edge was 0.68 eV off (root mean square), where 0.5 was allowed and predicting no change gives 0.70. A change of insulator was 0.69 eV off for electrons, against 0.64, and 0.87 for holes, against 0.92. Without silica, both were about twice as far off as predicting no change. Against internal photoemission, the conduction edges of insulators other than silica lay 0.5 eV too low on silicon, on average, and 0.5 eV too high on germanium. Barriers for holes were 0.7 eV too high on average, and Al₂O₃'s and HfO₂'s on silicon 0.9 to 2.3 eV too high. Nine of the alloy channels weren't compared, SiGe among them. The channel's gap, which the barrier for electrons subtracts, is unchecked, as are the density, the permittivity and the bonds.", "properties": {}}, "caveats": ["The potential feels no long-range field, and it sets where the ions near the interface end up, and so the interface's dipole. Melting eight pairs again in r²SCAN moved their mean barriers by up to 0.7 eV, and the standard errors leave that out.", "A stack has a gap if r²SCAN gives it over 0.3 eV at its one k-point. The others are averaged in, and the mean is unsound if they are the majority.", "By our own rule, a cell is partly crystallised if its cations' strongest Bragg peak is over half a perfect crystal's. Glassy ones have 0.15 to 0.4 of it, and some lie between.", "The hybrid's gaps of these glasses can miss those of real films by about 2 eV either way. Silica's is 9.9 eV against a measured 8.9 (Afanas'ev and Stesmans, 2000)."], "this_stack": {"electron_barrier_ev": 1.239, "hole_barrier_ev": 1.012, "r2scan_gap_at_one_k_point_ev": 2.251}, "mean_of_all_stacks": {"electron_barrier_ev": 1.629, "hole_barrier_ev": 0.621, "percent_with_a_gap": 100.0}, "partly_crystallised": false, "strongest_bragg_peak_of_the_cations": 0.3, "mean_atom_of_the_channel_faces": {"bonds_to_insulator_anions": 2.0, "bonds_to_insulator_cations": 0.05, "bonds_along_the_face": 0.0, "share_with_under_four_bonds": 0.0}, "largest_force_left_ev_angstrom": 0.226, "quench_ps": 14.1, "structure_from_learned_potential": {"lattice_angstrom": [[8.708, 4.354, 0.0], [-4.354, 8.708, 0.0], [0.0, 0.0, 29.422]], "sites_fractional": [["Si", 0.0236, 0.9964, 0.4467], ["Si", 0.3084, 0.1057, 0.4433], ["Si", 0.1729, 0.3868, 0.4511], ["Si", 0.5268, 0.511, 0.4415], ["Si", 0.383, 0.795, 0.4425], ["Si", 0.6639, 0.9006, 0.4491], ["Si", 0.6, 0.2019, 0.4409], ["Si", 0.8834, 0.2972, 0.4396], ["Si", 0.8108, 0.6057, 0.4424], ["Si", 0.0977, 0.6978, 0.4429], ["C", 0.2494, 0.256, 0.4091], ["C", 0.3478, 0.9512, 0.4063], ["C", 0.4502, 0.6505, 0.4063], ["C", 0.5528, 0.3538, 0.4056], ["C", 0.6438, 0.0483, 0.4067], ["C", 0.7489, 0.7596, 0.41], ["C", 0.8482, 0.4529, 0.4046], ["C", 0.9441, 0.1409, 0.4089], ["C", 0.0513, 0.8492, 0.4069], ["C", 0.1508, 0.5437, 0.4102], ["Si", 0.0986, 0.1992, 0.3711], ["Si", 0.1996, 0.9006, 0.3694], ["Si", 0.2999, 0.596, 0.3709], ["Si", 0.3986, 0.3037, 0.3705], ["Si", 0.497, 0.9994, 0.3693], ["Si", 0.6006, 0.7033, 0.3701], ["Si", 0.7004, 0.4014, 0.3682], ["Si", 0.797, 0.0948, 0.3704], ["Si", 0.8984, 0.8039, 0.3709], ["Si", 0.0016, 0.4989, 0.3699], ["C", 0.15, 0.05, 0.333], ["C", 0.45, 0.15, 0.333], ["C", 0.35, 0.45, 0.333], ["C", 0.65, 0.55, 0.333], ["C", 0.55, 0.85, 0.333], ["C", 0.85, 0.95, 0.333], ["C", 0.75, 0.25, 0.333], ["C", 0.05, 0.35, 0.333], ["C", 0.95, 0.65, 0.333], ["C", 0.25, 0.75, 0.333], ["Si", 0.0, 0.0, 0.296], ["Si", 0.3, 0.1, 0.296], ["Si", 0.2, 0.4, 0.296], ["Si", 0.5, 0.5, 0.296], ["Si", 0.4, 0.8, 0.296], ["Si", 0.7, 0.9, 0.296], ["Si", 0.6, 0.2, 0.296], ["Si", 0.9, 0.3, 0.296], ["Si", 0.8, 0.6, 0.296], ["Si", 0.1, 0.7, 0.296], ["C", 0.25, 0.25, 0.259], ["C", 0.35, 0.95, 0.259], ["C", 0.45, 0.65, 0.259], ["C", 0.55, 0.35, 0.259], ["C", 0.65, 0.05, 0.259], ["C", 0.75, 0.75, 0.259], ["C", 0.85, 0.45, 0.259], ["C", 0.95, 0.15, 0.259], ["C", 0.05, 0.85, 0.259], ["C", 0.15, 0.55, 0.259], ["Si", 0.1, 0.2, 0.222], ["Si", 0.2, 0.9, 0.222], ["Si", 0.3, 0.6, 0.222], ["Si", 0.4, 0.3, 0.222], ["Si", 0.5, 1.0, 0.222], ["Si", 0.6, 0.7, 0.222], ["Si", 0.7, 0.4, 0.222], ["Si", 0.8, 0.1, 0.222], ["Si", 0.9, 0.8, 0.222], ["Si", 1.0, 0.5, 0.222], ["C", 0.15, 0.05, 0.185], ["C", 0.45, 0.15, 0.185], ["C", 0.35, 0.45, 0.185], ["C", 0.65, 0.55, 0.185], ["C", 0.55, 0.85, 0.185], ["C", 0.85, 0.95, 0.185], ["C", 0.75, 0.25, 0.185], ["C", 0.05, 0.35, 0.185], ["C", 0.95, 0.65, 0.185], ["C", 0.25, 0.75, 0.185], ["Si", 0.0, 0.0, 0.148], ["Si", 0.3, 0.1, 0.148], ["Si", 0.2, 0.4, 0.148], ["Si", 0.5, 0.5, 0.148], ["Si", 0.4, 0.8, 0.148], ["Si", 0.7, 0.9, 0.148], ["Si", 0.6, 0.2, 0.148], ["Si", 0.9, 0.3, 0.148], ["Si", 0.8, 0.6, 0.148], ["Si", 0.1, 0.7, 0.148], ["C", 0.25, 0.25, 0.111], ["C", 0.35, 0.95, 0.111], ["C", 0.45, 0.65, 0.111], ["C", 0.55, 0.35, 0.111], ["C", 0.65, 0.05, 0.111], ["C", 0.75, 0.75, 0.111], ["C", 0.85, 0.45, 0.111], ["C", 0.95, 0.15, 0.111], ["C", 0.05, 0.85, 0.111], ["C", 0.15, 0.55, 0.111], ["Si", 0.1008, 0.2004, 0.0739], ["Si", 0.1988, 0.899, 0.075], ["Si", 0.2963, 0.5991, 0.0734], ["Si", 0.4002, 0.2999, 0.0745], ["Si", 0.5045, 0.9994, 0.0726], ["Si", 0.601, 0.7003, 0.0743], ["Si", 0.6989, 0.3987, 0.074], ["Si", 0.7939, 0.0984, 0.0714], ["Si", 0.896, 0.8018, 0.0737], ["Si", 0.0045, 0.499, 0.0734], ["C", 0.1466, 0.0467, 0.0386], ["C", 0.4521, 0.1517, 0.0369], ["C", 0.348, 0.4492, 0.0368], ["C", 0.6503, 0.5503, 0.0381], ["C", 0.5522, 0.8452, 0.035], ["C", 0.8402, 0.9474, 0.032], ["C", 0.7445, 0.2504, 0.034], ["C", 0.0567, 0.3503, 0.0337], ["C", 0.9495, 0.6505, 0.0389], ["C", 0.2451, 0.7506, 0.036], ["Si", 0.995, 0.0103, 0.0007], ["Si", 0.3026, 0.0828, 0.0037], ["Si", 0.2201, 0.3719, 0.9953], ["Si", 0.4951, 0.5142, 0.0024], ["Si", 0.3974, 0.8, 0.0003], ["Si", 0.6957, 0.8615, 0.9903], ["Si", 0.5838, 0.2279, 0.9956], ["Si", 0.901, 0.2984, 0.0003], ["Si", 0.8068, 0.5839, 0.0027], ["Si", 0.0843, 0.7235, 0.0016], ["Hf", 0.7743, 0.296, 0.5654], ["O", 0.0982, 0.3178, 0.8643], ["O", 0.7402, 0.2616, 0.4693], ["O", 0.2398, 0.7468, 0.4697], ["O", 0.8915, 0.7093, 0.7573], ["N", 0.7431, 0.94, 0.777], ["O", 0.6701, 0.5567, 0.468], ["Ti", 0.517, 0.8783, 0.6485], ["O", 0.5414, 0.3802, 0.9734], ["O", 0.5925, 0.4471, 0.5538], ["O", 0.6436, 0.4814, 0.7546], ["O", 0.7042, 0.1781, 0.7219], ["Ti", 0.662, 0.1881, 0.6631], ["O", 0.0906, 0.4101, 0.6244], ["Hf", 0.1744, 0.8843, 0.8171], ["N", 0.5682, 0.8007, 0.7101], ["Hf", 0.5474, 0.65, 0.5666], ["O", 0.3721, 0.5527, 0.7121], ["O", 0.0719, 0.2222, 0.7332], ["O", 0.3856, 0.0351, 0.7624], ["Hf", 0.2811, 0.3733, 0.8842], ["O", 0.949, 0.1536, 0.9733], ["O", 0.934, 0.2019, 0.5394], ["Hf", 0.0869, 0.0639, 0.539], ["O", 0.5442, 0.8676, 0.5811], ["N", 0.0012, 0.8053, 0.8484], ["Hf", 0.7811, 0.8242, 0.7073], ["N", 0.3391, 0.7394, 0.7908], ["O", 0.5604, 0.6631, 0.6325], ["Hf", 0.0366, 0.2448, 0.6648], ["O", 0.0422, 0.888, 0.578], ["Hf", 0.6339, 0.4387, 0.8201], ["O", 0.8248, 0.4657, 0.5963], ["Ti", 0.7499, 0.1461, 0.7793], ["O", 0.9263, 0.4091, 0.6909], ["N", 0.2822, 0.8398, 0.8813], ["Hf", 0.4733, 0.0077, 0.9137], ["O", 0.2446, 0.1838, 0.6774], ["Hf", 0.5254, 0.9954, 0.5284], ["O", 0.316, 0.0457, 0.5518], ["Ti", 0.9297, 0.7517, 0.5337], ["O", 0.3307, 0.3144, 0.5854], ["O", 0.8722, 0.3003, 0.7875], ["O", 0.7601, 0.7193, 0.5466], ["Hf", 0.8169, 0.7646, 0.8172], ["O", 0.7099, 0.9862, 0.4946], ["O", 0.7753, 0.6077, 0.6916], ["O", 0.8287, 0.1929, 0.6262], ["O", 0.4751, 0.4837, 0.8599], ["O", 0.9646, 0.9299, 0.4962], ["Hf", 0.5628, 0.5473, 0.691], ["O", 0.7277, 0.9661, 0.6577], ["O", 0.5101, 0.0877, 0.6448], ["Hf", 0.4041, 0.6865, 0.8526], ["O", 0.1387, 0.079, 0.7993], ["O", 0.0455, 0.8713, 0.9717], ["N", 0.4569, 0.1605, 0.475], ["O", 0.2234, 0.3792, 0.5065], ["Hf", 0.1914, 0.4741, 0.5691], ["Hf", 0.3175, 0.1155, 0.6185], ["Hf", 0.1826, 0.0468, 0.7275], ["O", 0.0864, 0.6257, 0.9582], ["O", 0.7679, 0.7164, 0.9721], ["O", 0.4305, 0.4762, 0.4833], ["O", 0.6301, 0.8963, 0.94], ["O", 0.142, 0.8473, 0.7474], ["O", 0.5949, 0.1819, 0.5557], ["Hf", 0.2104, 0.6436, 0.7368], ["O", 0.4934, 0.9779, 0.8413], ["Hf", 0.8658, 0.4989, 0.7502], ["Hf", 0.934, 0.5643, 0.6408], ["N", 0.0044, 0.0159, 0.6828], ["O", 0.8098, 0.5479, 0.8229], ["Hf", 0.1957, 0.7624, 0.6148], ["N", 0.3546, 0.9471, 0.9702], ["O", 0.5958, 0.3617, 0.661], ["O", 0.1026, 0.1275, 0.6065], ["O", 0.583, 0.1445, 0.9488], ["Hf", 0.4458, 0.3206, 0.5291], ["Hf", 0.5188, 0.8723, 0.7763], ["O", 0.2536, 0.2156, 0.9746], ["O", 0.6026, 0.7286, 0.8256], ["Hf", 0.1193, 0.722, 0.8998], ["O", 0.1329, 0.6568, 0.6698], ["O", 0.3806, 0.1823, 0.8811], ["O", 0.0156, 0.3493, 0.4672], ["N", 0.1654, 0.0665, 0.4729], ["O", 0.8522, 0.4431, 0.9743], ["O", 0.0388, 0.6288, 0.5754], ["N", 0.5133, 0.8392, 0.4773], ["N", 0.9534, 0.6541, 0.4757], ["N", 0.3238, 0.6331, 0.5776], ["Ti", 0.9184, 0.9731, 0.6326], ["Ti", 0.4273, 0.1553, 0.8179], ["O", 0.2494, 0.4409, 0.9462], ["O", 0.2241, 0.5763, 0.8668], ["O", 0.0835, 0.4991, 0.766], ["O", 0.3083, 0.3065, 0.8056], ["O", 0.4461, 0.6546, 0.9733], ["Hf", 0.0992, 0.2977, 0.7981], ["N", 0.6057, 0.2283, 0.8124], ["O", 0.9013, 0.7812, 0.6458], ["N", 0.3249, 0.9012, 0.6448]]}, "structure_after_r2scan": {"lattice_angstrom": [[8.708, 4.354, 0.0], [-4.354, 8.708, 0.0], [0.0, 0.0, 29.422]], "sites_fractional": [["Si", 0.0308, 0.9941, 0.4486], ["Si", 0.3167, 0.1049, 0.4439], ["Si", 0.1754, 0.3848, 0.4511], ["Si", 0.5316, 0.51, 0.4444], ["Si", 0.3886, 0.7943, 0.4426], ["Si", 0.6722, 0.8969, 0.4475], ["Si", 0.6054, 0.1988, 0.4409], ["Si", 0.8881, 0.2957, 0.44], ["Si", 0.8169, 0.605, 0.4424], ["Si", 0.1038, 0.6965, 0.4424], ["C", 0.2537, 0.2548, 0.4095], ["C", 0.3516, 0.9502, 0.4063], ["C", 0.4524, 0.6467, 0.4076], ["C", 0.555, 0.3535, 0.407], ["C", 0.6479, 0.0466, 0.4063], ["C", 0.7535, 0.7572, 0.4092], ["C", 0.8508, 0.4509, 0.4049], ["C", 0.9483, 0.1389, 0.4098], ["C", 0.0546, 0.849, 0.4073], ["C", 0.1535, 0.5417, 0.4099], ["Si", 0.1013, 0.1984, 0.3716], ["Si", 0.2019, 0.9012, 0.3697], ["Si", 0.3017, 0.5953, 0.3711], ["Si", 0.4007, 0.3043, 0.3709], ["Si", 0.4994, 0.9992, 0.3693], ["Si", 0.602, 0.7018, 0.3705], ["Si", 0.7014, 0.4016, 0.3688], ["Si", 0.8001, 0.0948, 0.3706], ["Si", 0.9013, 0.8041, 0.3708], ["Si", 0.0029, 0.4984, 0.37], ["C", 0.15, 0.05, 0.333], ["C", 0.45, 0.15, 0.333], ["C", 0.35, 0.45, 0.333], ["C", 0.65, 0.55, 0.333], ["C", 0.55, 0.85, 0.333], ["C", 0.85, 0.95, 0.333], ["C", 0.75, 0.25, 0.333], ["C", 0.05, 0.35, 0.333], ["C", 0.95, 0.65, 0.333], ["C", 0.25, 0.75, 0.333], ["Si", 0.0, 0.0, 0.296], ["Si", 0.3, 0.1, 0.296], ["Si", 0.2, 0.4, 0.296], ["Si", 0.5, 0.5, 0.296], ["Si", 0.4, 0.8, 0.296], ["Si", 0.7, 0.9, 0.296], ["Si", 0.6, 0.2, 0.296], ["Si", 0.9, 0.3, 0.296], ["Si", 0.8, 0.6, 0.296], ["Si", 0.1, 0.7, 0.296], ["C", 0.25, 0.25, 0.259], ["C", 0.35, 0.95, 0.259], ["C", 0.45, 0.65, 0.259], ["C", 0.55, 0.35, 0.259], ["C", 0.65, 0.05, 0.259], ["C", 0.75, 0.75, 0.259], ["C", 0.85, 0.45, 0.259], ["C", 0.95, 0.15, 0.259], ["C", 0.05, 0.85, 0.259], ["C", 0.15, 0.55, 0.259], ["Si", 0.1, 0.2, 0.222], ["Si", 0.2, 0.9, 0.222], ["Si", 0.3, 0.6, 0.222], ["Si", 0.4, 0.3, 0.222], ["Si", 0.5, 1.0, 0.222], ["Si", 0.6, 0.7, 0.222], ["Si", 0.7, 0.4, 0.222], ["Si", 0.8, 0.1, 0.222], ["Si", 0.9, 0.8, 0.222], ["Si", 1.0, 0.5, 0.222], ["C", 0.15, 0.05, 0.185], ["C", 0.45, 0.15, 0.185], ["C", 0.35, 0.45, 0.185], ["C", 0.65, 0.55, 0.185], ["C", 0.55, 0.85, 0.185], ["C", 0.85, 0.95, 0.185], ["C", 0.75, 0.25, 0.185], ["C", 0.05, 0.35, 0.185], ["C", 0.95, 0.65, 0.185], ["C", 0.25, 0.75, 0.185], ["Si", 0.0, 0.0, 0.148], ["Si", 0.3, 0.1, 0.148], ["Si", 0.2, 0.4, 0.148], ["Si", 0.5, 0.5, 0.148], ["Si", 0.4, 0.8, 0.148], ["Si", 0.7, 0.9, 0.148], ["Si", 0.6, 0.2, 0.148], ["Si", 0.9, 0.3, 0.148], ["Si", 0.8, 0.6, 0.148], ["Si", 0.1, 0.7, 0.148], ["C", 0.25, 0.25, 0.111], ["C", 0.35, 0.95, 0.111], ["C", 0.45, 0.65, 0.111], ["C", 0.55, 0.35, 0.111], ["C", 0.65, 0.05, 0.111], ["C", 0.75, 0.75, 0.111], ["C", 0.85, 0.45, 0.111], ["C", 0.95, 0.15, 0.111], ["C", 0.05, 0.85, 0.111], ["C", 0.15, 0.55, 0.111], ["Si", 0.1016, 0.2018, 0.0743], ["Si", 0.1985, 0.9011, 0.0743], ["Si", 0.2951, 0.6013, 0.0733], ["Si", 0.3995, 0.2996, 0.0745], ["Si", 0.5036, 1.0, 0.0726], ["Si", 0.6009, 0.7004, 0.0743], ["Si", 0.6984, 0.3982, 0.0742], ["Si", 0.7931, 0.0993, 0.072], ["Si", 0.8967, 0.8017, 0.0737], ["Si", 0.0043, 0.5014, 0.0735], ["C", 0.1491, 0.0528, 0.038], ["C", 0.45, 0.1524, 0.0367], ["C", 0.3463, 0.4497, 0.0371], ["C", 0.6503, 0.5488, 0.0386], ["C", 0.5523, 0.8463, 0.0352], ["C", 0.8394, 0.9497, 0.0336], ["C", 0.7426, 0.2506, 0.0343], ["C", 0.0552, 0.3511, 0.0345], ["C", 0.9517, 0.6514, 0.0382], ["C", 0.2431, 0.7521, 0.0354], ["Si", 0.993, 0.0159, 0.0028], ["Si", 0.3041, 0.0855, 0.0017], ["Si", 0.2133, 0.3793, 0.9972], ["Si", 0.496, 0.5117, 0.0036], ["Si", 0.3968, 0.8, 0.0008], ["Si", 0.701, 0.8634, 0.9928], ["Si", 0.5823, 0.2239, 0.9954], ["Si", 0.8987, 0.2998, 0.0013], ["Si", 0.8071, 0.584, 0.0037], ["Si", 0.0814, 0.7319, 0.999], ["Hf", 0.8052, 0.2746, 0.5686], ["O", 0.1397, 0.2738, 0.8661], ["O", 0.7459, 0.2565, 0.4698], ["O", 0.2455, 0.7452, 0.4698], ["O", 0.955, 0.6882, 0.7566], ["N", 0.8044, 0.9094, 0.7769], ["O", 0.6778, 0.5602, 0.4691], ["Ti", 0.5593, 0.85, 0.651], ["O", 0.5352, 0.3772, 0.9731], ["O", 0.6299, 0.4267, 0.5573], ["O", 0.7024, 0.4495, 0.7566], ["O", 0.7669, 0.1449, 0.7206], ["Ti", 0.7027, 0.1566, 0.6643], ["O", 0.1264, 0.3803, 0.6254], ["Hf", 0.2634, 0.8498, 0.8221], ["N", 0.6205, 0.776, 0.7117], ["Hf", 0.5759, 0.6278, 0.5695], ["O", 0.4261, 0.5218, 0.7135], ["O", 0.1026, 0.1785, 0.738], ["O", 0.4446, 0.0071, 0.7564], ["Hf", 0.3025, 0.3181, 0.8987], ["O", 0.9479, 0.1573, 0.9744], ["O", 0.9668, 0.1879, 0.5423], ["Hf", 0.116, 0.0449, 0.5404], ["O", 0.5705, 0.8433, 0.5814], ["N", 0.0874, 0.7525, 0.8475], ["Hf", 0.8367, 0.8037, 0.7076], ["N", 0.409, 0.6977, 0.7934], ["O", 0.6023, 0.6387, 0.6351], ["Hf", 0.0752, 0.2154, 0.6681], ["O", 0.075, 0.8648, 0.5779], ["Hf", 0.7201, 0.3798, 0.82], ["O", 0.8595, 0.4412, 0.6], ["Ti", 0.8076, 0.108, 0.7785], ["O", 0.9728, 0.3819, 0.6934], ["N", 0.3539, 0.7739, 0.888], ["Hf", 0.4837, 0.9796, 0.9129], ["O", 0.2795, 0.1596, 0.6794], ["Hf", 0.5474, 0.9759, 0.5296], ["O", 0.3411, 0.0159, 0.5542], ["Ti", 0.9561, 0.7347, 0.5351], ["O", 0.3566, 0.2868, 0.5837], ["O", 0.9141, 0.2748, 0.7949], ["O", 0.791, 0.7021, 0.551], ["Hf", 0.891, 0.7369, 0.819], ["O", 0.7287, 0.9707, 0.4936], ["O", 0.8256, 0.5863, 0.6934], ["O", 0.8649, 0.1666, 0.6279], ["O", 0.5872, 0.4534, 0.8611], ["O", 0.985, 0.9213, 0.4992], ["Hf", 0.6158, 0.518, 0.6932], ["O", 0.7699, 0.9329, 0.6552], ["O", 0.5467, 0.0603, 0.6468], ["Hf", 0.4891, 0.6357, 0.8539], ["O", 0.2112, 0.0459, 0.802], ["O", 0.0416, 0.8821, 0.9749], ["N", 0.4676, 0.1537, 0.4764], ["O", 0.2336, 0.3814, 0.5046], ["Hf", 0.2206, 0.4533, 0.5695], ["Hf", 0.3528, 0.087, 0.6206], ["Hf", 0.233, 0.0117, 0.7297], ["O", 0.0803, 0.6477, 0.953], ["O", 0.7665, 0.7164, 0.9742], ["O", 0.4553, 0.4736, 0.4909], ["O", 0.6463, 0.8981, 0.9414], ["O", 0.2121, 0.8155, 0.7516], ["O", 0.6229, 0.1613, 0.5571], ["Hf", 0.2667, 0.611, 0.7395], ["O", 0.4813, 0.945, 0.8378], ["Hf", 0.921, 0.4823, 0.7508], ["Hf", 0.9772, 0.5364, 0.642], ["N", 0.0428, 0.9795, 0.6858], ["O", 0.8742, 0.5285, 0.8216], ["Hf", 0.2287, 0.7393, 0.6184], ["N", 0.3554, 0.9465, 0.9696], ["O", 0.6417, 0.3323, 0.6632], ["O", 0.1333, 0.0953, 0.6103], ["O", 0.5775, 0.137, 0.9499], ["Hf", 0.4812, 0.3062, 0.531], ["Hf", 0.5755, 0.8439, 0.7778], ["O", 0.2613, 0.2242, 0.9707], ["O", 0.6707, 0.7292, 0.8314], ["Hf", 0.1929, 0.6453, 0.8978], ["O", 0.1813, 0.6266, 0.6737], ["O", 0.414, 0.155, 0.8783], ["O", 0.0188, 0.3478, 0.4684], ["N", 0.1755, 0.0641, 0.4736], ["O", 0.8523, 0.4435, 0.975], ["O", 0.0728, 0.6054, 0.5767], ["N", 0.5219, 0.8382, 0.4757], ["N", 0.9611, 0.6506, 0.4753], ["N", 0.3573, 0.6096, 0.582], ["Ti", 0.9644, 0.9481, 0.6329], ["Ti", 0.4621, 0.1292, 0.8113], ["O", 0.2248, 0.4511, 0.9472], ["O", 0.3187, 0.5022, 0.8675], ["O", 0.1372, 0.4655, 0.7676], ["O", 0.3567, 0.2784, 0.7965], ["O", 0.4463, 0.6515, 0.9755], ["Hf", 0.1516, 0.2669, 0.7982], ["N", 0.6531, 0.1742, 0.8093], ["O", 0.957, 0.7541, 0.6464], ["N", 0.3619, 0.8767, 0.6491]]}, "definitions": "The barrier for holes is the channel's valence edge less the insulator's, and that for electrons is the insulator's conduction edge less the channel's. By our own rule, the glass's valence edge passes over one filled level for every 20 anions, which in oxides usually puts it 0.2 to 0.7 eV under the highest, and with nitrogen can put it further. Its conduction edge passes over up to as many empty levels that are spread over fewer than ten atoms.", "run_times": ["r²SCAN and HSE06 on the channel's crystal in our DFT code (8 atoms): 9 s on 16 vCPUs (AMD EPYC).", "melt, quench and vibrations of the glass with PET-MAD, 6 runs (99 atoms): 696 to 803 s each on 4 vCPUs (Intel Xeon).", "r²SCAN relaxation of the glass in our DFT code, 6 runs (99 atoms): 232 to 465 s each on 16 vCPUs (AMD EPYC, Intel Xeon).", "levels of the glass in our DFT code, once with HSE06 and twice with dielectric-dependent PBE0, 6 runs (99 atoms): 440 to 989 s each on 16 vCPUs (AMD EPYC, Intel Xeon).", "melt and quench of the insulator on the channel with PET-MAD, 10 runs (233 atoms): 725 to 1,507 s each on 16 vCPUs (AMD EPYC, Intel Xeon).", "r²SCAN relaxation of the stack in our DFT code, 10 runs (233 atoms): 104 to 353 s each on 16 vCPUs (AMD EPYC, Intel Xeon)."]}